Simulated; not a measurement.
{"formula": "LaMnAs2", "space_group": "I4/mmm", "property": "magnetocrystalline anisotropy and orbital moments", "method": {"name": "r²SCAN with spin–orbit coupling, in the projected form, by second variation, summed by tetrahedra", "program": "dft", "known_error": "On 20 ferromagnetic metals in our tests, given their measured structures and orders, it had the measured easy direction for 16 and the anisotropy constant within a factor of two for 10, but another order can reverse its sign. r²SCAN has no unique form for spins that can tilt. On 60 random magnets with small cells, in the DFT code but with smearing, older PAW data and coarser k-meshes, the spin–orbit part in its multicollinear form, which we trust less, differed from the projected form's by a median of 21%, and had the other sign for 6. In the projected form, second variation came within 10% of self-consistent runs for 56 of the 58 of those that had both."}, "notes": ["These values belong to the calculated collinear order, which may well not be the real one, and another order would have others.", "In the calculated order, spins are opposed in all of the Mn–Mn pairs at 2.92 Å and in none at 4.12 Å. The real crystal's pattern can be another.", "The anisotropy is for 0 K, and includes the dipolar energy. We haven't tested the orbital moments against measurements.", "The remaining notes are on the crystal's structure and ground state.", "A non-collinear magnetic order, of which none was calculated, may be lower.", "r²SCAN can give a metal moments that are too large, or that the real one lacks, and can choose the wrong order."], "caution": "The crystal's structure or ground state is in some doubt; see the notes after the results.", "structure": {"cell": {"a": 4.123, "c": 20.979}, "sites": [["La", "4e", 0, 0, 0.1059], ["Mn", "4d", 0, 0.5, 0.25], ["As", "4c", 0, 0.5, 0], ["As", "4e", 0, 0, 0.3229]], "relaxed_in": "r²SCAN", "starting_structure": "a calculated one from the Alexandria database"}, "values": {"anisotropy_constant_MJ_per_m3": 0.77, "anisotropy_energy_meV_per_magnetic_atom": 0.43, "easy_axis": "c", "direction_is_clear_of_the_k_point_error": true, "orbital_moments_μB": {"spins along c": {"Mn": 0.031}, "spins along a": {"Mn": 0.023}}}, "ground_state": {"method": "r²SCAN", "program": "dft", "energy_above_hull_meV_per_atom": 86, "magnetic_order": "antiferromagnetic"}, "notes_on_the_results": {"notes": ["Spin–orbit coupling is added to the collinear state by second variation. In r²SCAN the spin moments within atomic spheres are Mn ±3.83 μB.", "The easy axis is c. Spins at right angles to it, along a, cost 0.43 meV per magnetic atom more, so K = 0.77 MJ/m³, to within about 0.09 from the k-points and how they are summed.", "In meV per magnetic atom, the energy along a less that along c is made of +0.256 from spin–orbit coupling in second variation with smearing, +0.103 from removing the smearing and +0.068 from the dipolar fields between the atoms (without a sample's shape). Half the change in each element's spin–orbit energy is La +0.111, Mn +0.117, As +0.027. That splits what two elements cause together equally between them, and would add up to the first part if second order were exact.", "Orbital moments are means over a site's atoms, projected on orthogonalised (Löwdin) atomic orbitals, in second variation, and positive where parallel to the atom's spin.", "The dipolar part is summed over the spin density of the run without spin–orbit coupling. It leaves out each atom's field on itself, taking an atom to be all the points that lie nearest to it. With touching spheres as the atoms, it would be +0.069 meV per magnetic atom, in place of +0.068.", "In its projected form, r²SCAN sees the spin density only along the direction that is being tested, so a tilt of the spins away from that direction has no exchange field.", "The finest k-mesh has 4,374 points. The directions' energies are summed on it by tetrahedra, which have no smearing but converge more slowly with the k-mesh. The density, the spin and orbital moments and the elements' shares have a Gaussian smearing of 0.1 eV. The PAW data and the cutoff, of 528 eV, are the defaults of the DFT code.", "The remaining notes are on the crystal's structure and ground state.", "Against the structure on which the magnetic orders were first compared, the lowest one's relaxation strains the crystal by up to 2.1% and shifts atoms by up to 0.11 Å."]}, "run_times": {"this_property": ["r²SCAN single point (16 atoms, 162 k-points, spin-polarised): 20 s on 8 vCPUs (Intel Xeon).", "NumPy and SciPy, dipolar sum over the spin density: 5 s on 8 vCPUs (Intel Xeon).", "r²SCAN single point with force-theorem magnetic anisotropy, continued from the converged state, 3 runs (16 atoms, 162 k-points, spin-polarised): from 1.9 min to 17 min (4,374-point k-mesh for the non-self-consistent bands) on 8 vCPUs (Intel Xeon), summing to 25 min.", "Together these used 3.3 vCPU-hours."]}}